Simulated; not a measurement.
{"formula": "K2Co(CO3)2·4H2O", "space_group": "P2_1/c", "property": "relaxed structure and formation energy", "method": {"name": "r²SCAN+U+rVV10 (U = 2.3 eV on Co)", "program": "dft", "known_error": "On molecular and organic crystals with hydrogen in our tests, none with a Hubbard U, it put 14 formation energies 0.1 eV per atom below their measured enthalpies, and made volumes 5% too small, on average. Its competing phases and elements may have used any of our builds. Put on one zero, their energies agreed within 0.13 meV per atom in nine of ten, but about one magnetic run in fifty ended in another state."}, "notes": ["The hull is built from a list of measured and predicted phases of these elements, in the same method. Most of those were relaxed by a learned potential and then loosely by DFT, which in a few left the potential's cell as it was.", "The energies of the metals with a U, and of O₂, F₂ and Cl₂, each have a shift that is fitted to measured formation enthalpies.", "The formation energy leaves out zero-point energy, which matters with so much hydrogen.", "A label such as H1 counts that element's sites, in the structure's order.", "The formation energy is relative to bcc K, Co's fitted energy, H₂ molecules, graphite and O₂'s fitted energy.", "Our list of phases has no other structure of this formula, so none was compared.", "In our tests on oxides, the gap in r²SCAN with a U missed measured ones by 0.5 eV on average, and was about as often too wide as too narrow.", "r²SCAN+U+rVV10 can choose the wrong magnetic order, or give one to a crystal that really has none."], "caution": "Some of these results are doubtful; see the notes after them.", "structure": {"cell": {"a": 6.674, "b": 6.151, "c": 12.075, "beta": 112.79}, "sites": [["K", "4e", 0.228, 0.1384, 0.3159], ["Co", "2a", 0, 0, 0], ["H", "4e", 0.1968, 0.6582, 0.3625], ["H", "4e", 0.2104, 0.6956, 0.9773], ["H", "4e", 0.3112, 0.1829, 0.574], ["H", "4e", 0.4315, 0.094, 0.1087], ["C", "4e", 0.2593, 0.6436, 0.1759], ["O", "4e", 0.1084, 0.727, 0.4033], ["O", "4e", 0.1235, 0.6975, 0.6508], ["O", "4e", 0.3009, 0.1619, 0.0487], ["O", "4e", 0.3169, 0.5484, 0.2782], ["O", "4e", 0.337, 0.5781, 0.0988]], "relaxed_in": "r²SCAN+U+rVV10 (U = 2.3 eV on Co)", "before_relaxation": {"source": "a measured one from the Crystallography Open Database", "space_group": "P2_1/c", "cell": {"a": 6.817, "b": 6.184, "c": 12.325, "beta": 113.6}, "sites": [["K", "4e", 0.2291, 0.1475, 0.3149], ["Co", "2a", 0, 0, 0], ["H", "4e", 0.188, 0.675, 0.367], ["H", "4e", 0.195, 0.716, 0.976], ["H", "4e", 0.309, 0.207, 0.576], ["H", "4e", 0.41, 0.114, 0.106], ["C", "4e", 0.2576, 0.6526, 0.1791], ["O", "4e", 0.1104, 0.728, 0.4073], ["O", "4e", 0.1206, 0.6908, 0.6506], ["O", "4e", 0.2954, 0.1681, 0.0521], ["O", "4e", 0.313, 0.5617, 0.2809], ["O", "4e", 0.3383, 0.5871, 0.1063]]}}, "values": {"formation_energy_eV_per_atom": -1.429, "energy_above_hull_meV_per_atom": 0, "band_gap_eV": 3.77, "gap_is_direct": false, "least_direct_gap_eV": 3.89, "density_g_per_cm3": 2.39, "volume_Å3_per_atom": 9.93, "magnetic_order": "ferromagnetic", "kind_of_order_is_decided_in_this_method": false, "net_moment_μB_per_formula_unit": 3.0, "dimensions_of_bonding": 3, "is_polar": false, "nearest_neighbours_Å": {"H–O": 0.98, "C–O": 1.28, "Co–O": 2.08, "K–O": 2.67}, "neighbours": {"K": "7 O at 2.67 to 2.97 Å [3 more O at 3.41 to 3.47 Å]", "Co": "6 O (2 at 2.08, 2 at 2.11 and 2 at 2.12 Å) [CoO₆ octahedron]", "H1, H2, H3 and H4": "1 O at 0.98 to 1.01 Å, facing 1 O at 1.56 to 1.73 Å (O–H···O 164 to 173°)", "C": "3 O (1 at 1.28 and 2 at 1.29 Å)", "O1": "2 H at 1.00 and 1.01 Å (108° apart), 1 Co at 2.12 Å and 2 K at 2.78 and 2.97 Å", "O2": "1 C at 1.29 Å, 1 Co at 2.08 Å (C–O–Co 131°) and 2 K at 2.72 and 2.77 Å", "O3": "2 H at 0.98 and 1.00 Å (104° apart), 1 Co at 2.11 Å and 1 K at 2.93 Å", "O4 and O5": "1 C at 1.28 to 1.29 Å and 1 K at 2.67 to 2.70 Å"}, "shortest_distances_of_other_pairs_Å": {"K–C": 3.29, "K–Co": 3.62}, "lowest_mixture_of_other_formulas": [{"formula": "K4(CO3)2·3H2O", "space_group": "C2/c", "share_of_atoms": 0.457, "formation_energy_eV_per_atom": -1.618, "structure_is_from": "the Materials Project"}, {"formula": "H2O", "space_group": "R-3", "share_of_atoms": 0.326, "formation_energy_eV_per_atom": -1.085, "structure_is_from": "the Materials Project"}, {"formula": "CoCO3", "space_group": "R-3c", "share_of_atoms": 0.217, "formation_energy_eV_per_atom": -1.506, "structure_is_from": "the Materials Project"}], "energy_above_that_mixture_meV_per_atom": -9}, "measured": ["Measured at an unlisted temperature: a = 6.817 Å, b = 6.184 Å, c = 12.325 Å and β = 113.60° (Harlow and Simonsen, Acta Crystallographica B 32, 466, 1976; COD 2106517). The relaxed volume is 4.0% smaller. In the measured cell, the relaxed fractional coordinates put every atom but H within 0.11 Å of its measured place, and every H within 0.19 Å. A measured place of H is often rough, above all where it was found with X-rays, which hardly see H and put it too near the atom that it is bonded to.", "Measured: volume 10.35 Å³/atom (diffraction)."], "notes_on_the_results": {"notes": ["DFT reaches this structure both by itself and after a learned potential has taken the relaxation's first steps. No distortion of lower symmetry was looked for, except any that an order of spins or orbitals brings, so the crystal may be unstable against one.", "The lowest orders that were compared lie within 1 meV per magnetic atom of each other, so in this method the crystal would order only below about 10 K, if at all, unless other pairs of spins couple more strongly.", "Through its 6 O, Co shares corners with 2 C. Through its 3 O, C shares a corner with 1 Co. That count leaves out K.", "The relaxed crystal is itself among the listed phases, one from the Materials Project, and the Materials Project or the COD lists a sample in its space group.", "The magnetic order is undecided, since the lowest states are too close to rank with confidence.", "Occupations of the d shells' natural orbitals, out of 1 for each spin, with U = 2.3 eV on Co: Co, majority 1.00 × 5 and minority 1.00, 0.99, 0.11, 0.10, 0.03.", "The electrons with a U may settle in several states, and this is the lowest that a search found in this cell.", "The band gap runs from the top of the valence bands at the zone-boundary point k = (0, 0.5, 0.5) in the majority spin to the bottom of the conduction bands at the zone-boundary point k = (0.5, 0, 0) in the other. The least direct gap within one spin lies at the zone-boundary point k = (0.5, 0, 0). Here k is in the reciprocal axes of the conventional cell."]}, "run_times": {"relaxation_and_ground_state": ["The learned potential PET-OMat, first guess at the structure, which DFT may not use (46 atoms): 20 s on 4 vCPUs (AMD EPYC).", "r²SCAN+U+rVV10 single point, 20 runs: from 6 s (46 atoms, 12 k-points, spin-polarised, light settings) to 46 s (46 atoms, 90 k-points, spin-polarised) on 16 vCPUs (AMD EPYC), summing to 7.5 min.", "r²SCAN+U+rVV10 search for the lowest filling of the orbitals, 3 runs (46 atoms, spin-polarised, light settings): from 34 s (9 k-points) to 2.9 min (8 k-points) on 16 vCPUs (AMD EPYC), summing to 5.7 min.", "r²SCAN+U+rVV10 relaxation, 2 runs (46 atoms, spin-polarised): 32 s (18 k-points, 8 steps) and 51 s (24 k-points, 10 steps) on 16 vCPUs (AMD EPYC).", "r²SCAN+U+rVV10 single point with band energies, 2 runs (46 atoms, 90 k-points, spin-polarised): 32 s (bands at 21 k-points) and 54 s (bands at 77 k-points) on 16 vCPUs (AMD EPYC).", "Together these used 4.3 vCPU-hours."]}}